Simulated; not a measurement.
{"formula": "C18H24N2O4", "space_group": "P-1", "property": "Bader charges", "method": {"name": "r²SCAN+rVV10, with Bader's analysis of the density", "program": "our DFT code", "known_error": "In our tests on over 100 crystals, our DFT code's and VASP's mean charges of an element differed by 0.01 e in the median, and by about 0.3 e at most, in perchlorates, where our DFT code's match a calculation with all the electrons."}, "notes": ["Sites are numbered by element in the order of the structure's list, and are given only where an element's atoms differ by 0.05 e or more.", "A Bader charge is not an oxidation state: in a salt it's usually smaller, and in an alloy it also counts how the atoms share the space.", "Our own script averages the atoms' charges, and gives any maximum of the density on a bond between two like atoms of a non-metal or metalloid to those atoms.", "The remaining notes are on the crystal's structure and ground state.", "In a crystal of molecules, the gap in r²SCAN+rVV10 was typically 35 to 45% narrower than by G₀W₀ in our tests."], "values": {"mean_charges_e": {"C": 0.3, "H": 0.1, "O": -1.25, "N": -1.35}, "charges_of_unlike_sites_e": {"C1": -0.02, "C2": 0.03, "C3": 0.01, "C4": 0.0, "C5": -0.02, "C6": 1.66, "C7": -0.02, "C8": 0.52, "C9": 0.51, "H1": 0.05, "H2": 0.03, "H3": 0.01, "H4": 0.03, "H5": 0.07, "H6": 0.03, "H7": 0.01, "H8": 0.12, "H9": 0.04, "H10": 0.07, "H11": 0.63, "H12": 0.1}, "mean_basin_volumes_Å3": {"C": 9.1, "H": 6.1, "O": 17.3, "N": 14.7}}, "structure": {"cell": {"a": 6.765, "b": 6.911, "c": 10.494, "alpha": 77.27, "beta": 72.81, "gamma": 60.89}, "sites": [["C", "2i", 0.0547, 0.4367, 0.1681], ["C", "2i", 0.0712, 0.056, 0.5035], ["C", "2i", 0.1653, 0.9738, 0.6298], ["C", "2i", 0.1909, 0.5519, 0.1714], ["C", "2i", 0.2258, 0.7052, 0.0676], ["C", "2i", 0.2856, 0.0938, 0.6522], ["C", "2i", 0.2886, 0.5087, 0.2805], ["C", "2i", 0.352, 0.8078, 0.0775], ["C", "2i", 0.412, 0.619, 0.2825], ["H", "2i", 0.0254, 0.606, 0.7307], ["H", "2i", 0.027, 0.9858, 0.719], ["H", "2i", 0.0351, 0.7633, 0.5003], ["H", "2i", 0.0807, 0.4603, 0.8876], ["H", "2i", 0.1553, 0.7469, 0.9794], ["H", "2i", 0.1691, 0.2816, 0.1201], ["H", "2i", 0.2158, 0.0243, 0.4158], ["H", "2i", 0.2659, 0.3934, 0.3653], ["H", "2i", 0.2899, 0.7973, 0.6295], ["H", "2i", 0.3792, 0.9279, 0.9977], ["H", "2i", 0.4312, 0.1081, 0.7832], ["H", "2i", 0.4867, 0.5938, 0.3669], ["O", "2i", 0.3174, 0.2411, 0.5746], ["O", "2i", 0.3531, 0.0218, 0.7675], ["N", "2i", 0.4435, 0.7673, 0.1833]], "relaxed_in": "r²SCAN+rVV10", "starting_structure": "a measured one from the Crystallography Open Database"}, "ground_state": {"method": "r²SCAN+rVV10", "program": "our DFT code", "energy_above_hull_meV_per_atom": 131, "magnetic_order": "none"}, "notes_on_the_results": {"notes": ["The remaining notes are on the crystal's structure and ground state.", "Its volume ends 8% smaller than in the measured structure from which it began. The calculation leaves out thermal and zero-point expansion.", "The crystal's relaxation began in space group P1 with 48 atoms in the primitive cell, and ended within 0.03 Å of the higher symmetry of space group P-1."]}, "run_times": {"this_property": ["Our DFT code, r²SCAN+rVV10 single point with Bader charges (48 atoms, 108 k-points): 40 s on 16 vCPUs (AMD EPYC)."]}}